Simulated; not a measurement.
{"formula": "Cs2Na2USe4", "space_group": "C2/m", "property": "a calculation that gave no result", "of": {"calculation": "an absorption spectrum", "settings": {"gap": "HSE06", "wavelength": 589, "thickness": 500}}, "method": {"name": "an absorption spectrum, for the crystal as relaxed in r²SCAN+rVV10", "program": "dft"}, "notes": ["The remaining notes are on the crystal's structure and ground state.", "A partly filled 5f shell has several states in r²SCAN, and a calculation can end in one that is up to 0.1 eV per atom above the lowest, with another gap and another ranking of the magnetic orders.", "The ground state's moments on uranium are the spins alone, without the orbital moments that spin–orbit coupling brings. The real moments on uranium, and their order, may be quite different, or they may vanish.", "With moments on an open 5f shell, the gap in r²SCAN+rVV10 was typically one to two thirds of HSE06's in our tests, both without spin–orbit coupling, which may narrow them.", "With spin–orbit coupling a gap in r²SCAN+rVV10 is usually too narrow, so it needn't be nearer the real one than the gap without.", "r²SCAN+rVV10 can choose the wrong magnetic order, or give one to a crystal that really has none."], "caution": "The crystal's structure or ground state is in some doubt; see the notes after the results.", "structure": {"cell": {"a": 16.472, "b": 4.463, "c": 8.289, "beta": 110.1}, "sites": [["Cs", "4i", 0.1352, 0, 0.5615], ["Na", "4i", 0.3206, 0, 0.0267], ["U", "2a", 0, 0, 0], ["Se", "4i", 0.1828, 0, 0.1695], ["Se", "4i", 0.4933, 0, 0.2248]], "relaxed_in": "r²SCAN+rVV10", "starting_structure": "a calculated one from the Alexandria database"}, "ground_state": {"method": "r²SCAN+rVV10", "program": "dft", "energy_above_hull_meV_per_atom": 29, "magnetic_order": "antiferromagnetic"}, "notes_on_the_results": {"notes": ["It was stopped before it finished.", "The remaining notes are on the crystal's structure and ground state.", "The ground state's band edges weren't searched for again with spin–orbit coupling, so its gap with that may be too wide."]}, "run_times": {"this_calculation": ["r²SCAN+rVV10 single point with independent-particle optics, with its SCF unconverged, 4 runs (36 atoms, 60 k-points, spin-polarised): from 26 min to 1.7 h (both of those: 245 empty bands) on 16 vCPUs, summing to 3.8 h.", "r²SCAN+rVV10 single point with independent-particle optics, out of memory (36 atoms, 60 k-points, 245 empty bands, spin-polarised): 1 s on 32 vCPUs (AMD EPYC).", "r²SCAN+rVV10 single point with independent-particle optics (36 atoms, 60 k-points, 1 k-point for the optics, 106 empty bands, spin-polarised): 89 min on 32 vCPUs (Intel Xeon).", "Together these used 108 vCPU-hours."]}}